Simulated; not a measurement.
{"formula": "SrAsH", "space_group": "P2_1/m", "property": "effective masses", "method": {"name": "r²SCAN without spin–orbit coupling or phonons, as the bare bands' conductivity masses, averaged over each edge's carriers at 300 K", "program": "The DFT code and BoltzTraP2 26.3.1", "known_error": "In our tests against HSE06 with spin–orbit coupling, r²SCAN's mean masses were 8% off for the electrons of 12 semiconductors and 13% off for the holes of nine, which were mostly too light."}, "notes": ["A carrier's mass is the harmonic mean over directions.", "The distance to the next band is the least at one k-point, among the states within 0.1 eV of the edge.", "Coordinates of k are in the reciprocal axes of the conventional cell."], "values": {"electron_mass_mₑ": 0.41, "electron_masses_by_direction_mₑ": {"at 7° from the normal to the ab plane": 0.26, "along b": 0.49, "at 7° from a": 0.71}, "electron_density_of_states_mass_mₑ": 0.76, "effective_density_of_conduction_states_at_300_K_per_cm3": 1.7e+19, "conduction_bottom_at": "near k = (0.5, 0.42, 0)", "distance_to_the_next_conduction_band_eV": 0.0, "hole_mass_mₑ": 0.46, "hole_masses_by_direction_mₑ": {"along b": 0.43, "at 5° from [10−1]": 0.45, "at 17° from [101]": 0.51}, "hole_density_of_states_mass_mₑ": 0.62, "effective_density_of_valence_states_at_300_K_per_cm3": 1.2e+19, "valence_top_at": "Γ", "distance_to_the_next_valence_band_eV": 0.0}, "structure": {"cell": {"a": 4.382, "b": 4.775, "c": 6.473, "beta": 97.34}, "sites": [["Sr", "2e", 0.2409, 0.25, 0.2534], ["As", "2e", 0.2669, 0.25, 0.7606], ["H", "2e", 0.9634, 0.25, 0.6113]], "relaxed_in": "r²SCAN", "starting_structure": "a calculated one from the Alexandria database"}, "ground_state": {"method": "r²SCAN", "program": "dft", "energy_above_hull_meV_per_atom": 0, "magnetic_order": "none"}, "notes_on_the_results": {"notes": ["The remaining notes are on the crystal's structure and ground state.", "At its size, the gap in r²SCAN is typically 20 to 40% too narrow, by our tests, and can be under half the real one."]}, "run_times": {"this_property": ["r²SCAN single point with band energies, 4 runs (6 atoms, 72 k-points): from 5 s (bands at 1 k-point) to 11 s (bands at 265 k-points) on 4 vCPUs (Intel Xeon), summing to 34 s.", "r²SCAN single point with band energies, 2 runs (6 atoms, 72 k-points, bands at 320 k-points): 6 s each on 16 vCPUs (Intel Xeon).", "BoltzTraP2, band interpolation and Boltzmann transport (6 atoms, 4 bands, 611 irreducible k-points): 7 s on 4 vCPUs (AMD EPYC).", "Together these used 5.9 vCPU-minutes."]}}